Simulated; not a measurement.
{"material": "amorphous SiO₂/largely crystalline HfO₂ with an oxide layer of 50% Ca and 50% Sc", "family": "dipole layers between amorphous silica and largely crystalline hafnia", "design": {"dopant": "Sc", "codopant": "Ca", "share": 50}, "added_cations_1e14_per_cm2": {"Ca": 3.63, "Sc": 3.63}, "method": "Learned potentials made this structure. NEP89 quenched the two films, and PET-MAD relaxed them, and then, with every mass set to 25 u, melted the middle of the stack at 5000 K, held it at 3200 K for 4.5 ps, cooled it to 1400 K in 9 ps and then to 100 K, and relaxed it. r²SCAN at 500 eV (PAW, Γ point, dipole correction) then relaxed it for up to 12 steps, towards 0.12 eV/Å. Atoms tagged 0 stayed where the potentials put them, and those tagged 2 moved as one body. The undoped stacks' and crystalline oxides' values were calculated beforehand in the DFT code, with the same PAW files. A threshold shift is the vacuum step of a blank, which is the same stack with a layer of HfO₂, less this stack's.", "check_against_measurements": "This method missed its check: for six elements, differences between mean shifts were 0.32 V off, where 0.25 was allowed and predicting no change gives 0.44. That supports a large change's direction, and not its size. The other quantities are unchecked. No measured shift was compared for Ca. Measured with Sc alone, in other stacks: −0.05 V for a whole film of its oxide, with fixed charge taken out (Adachi et al., ECS Transactions 11(4), 157, 2007).", "limits": "There is no silicon channel, gate metal or fixed charge, and the layer was put at the interface by hand. The potentials have no explicit long-range electrostatics. PET-MAD's energies favour large dipoles more than r²SCAN's do, so it probably exaggerates differences between layers. The slab's free faces can set its gap. The melt's height is fixed by an assumed volume for each oxide, which the added thickness mostly repeats.", "note": "This is one small glass. Its step scatters from glass to glass by 0.6 to 1.2 V, depending on the layer, so only the mean of many is a prediction. A state's shares are as the DFT code divides it among the atoms, and another division would give other shares.", "zero_of_the_shifts": "The blank only adds HfO₂ to HfO₂, which should shift nothing, yet its vacuum step lies 0.26 ± 0.05 V from that of the stack with no layer, for an unknown cause. So the zero of these shifts is unsure by about that much, and those from the blank were mostly more negative than the measured ones.", "threshold_shift_of_all_cells_V": {"mean": -0.496, "standard_error": 0.076, "cells": 128, "mean_from_the_stack_with_no_layer": -0.231}, "r2SCAN": {"vacuum_step_hafnia_less_silica_eV": -1.342, "slab_gap_eV": 4.338, "highest_filled_state_shares": {"Si": 0.0, "O": 0.95, "Hf": 0.05, "Ca": 0.0, "Sc": 0.0}, "lowest_empty_state_shares": {"Si": 0.01, "O": 0.39, "Hf": 0.23, "Ca": 0.02, "Sc": 0.35}, "threshold_shift_V": -0.202, "largest_force_left_eV_per_angstrom": 0.086, "dopants": {"Ca": {"effective_coordination_number": 5.21, "oxygen_bond_angstrom": 2.39, "share_of_its_oxygens_on_Si": 0.23, "share_of_its_oxygens_on_Hf": 0.82}, "Sc": {"effective_coordination_number": 4.59, "oxygen_bond_angstrom": 2.069, "share_of_its_oxygens_on_Si": 0.56, "share_of_its_oxygens_on_Hf": 0.56}}, "Si_O_Si_bridges": 42, "oxygens_on_one_Si": 12, "O_O_bonds": 0}, "structure_from_the_learned_potentials": {"cell_angstrom": [10.5, 10.5, 29.0], "elements": "Si O Si Si Si O O O O Si O O Si O O O O O Si O O Si O O Si Si O Si O Si O O O O Si O O Si O Si O O O Si Si O Si Si Si O Si O O O Si O O O O O O O O Si O O O O O Si O O Hf O Hf O O O O O O Hf O O O Hf Hf O Hf O O Hf Hf Hf O O Hf O Hf O O Hf Hf Hf O Hf O O O Hf O O Hf Hf Hf O O O O O O Hf O O Hf O O O O O O O O O O Hf O O Hf Hf O O O O Ca O O O O Sc O O O Ca Ca Sc O O Sc Ca Sc O", "tags": "000010011100010000011100110110011101101110000110110000111001101111001000221212122212212122222111211121122122221122122121122111222221111112111111111111111111111111", "positions_angstrom": [[8.664, 9.329, 6.491], [10.185, 8.838, 6.43], [7.684, 6.596, 6.344], [7.259, 2.282, 8.77], [7.899, 8.475, 11.77], [2.057, 10.131, 6.412], [5.978, 1.662, 7.976], [2.64, 5.222, 11.026], [3.82, 7.0, 12.507], [2.806, 2.388, 9.34], [9.453, 3.037, 5.498], [3.985, 9.291, 7.888], [4.941, 5.082, 6.518], [10.16, 0.027, 10.146], [10.035, 4.465, 7.746], [1.264, 8.725, 8.476], [8.048, 9.364, 8.011], [1.68, 3.224, 8.544], [7.469, 8.053, 8.811], [4.652, 7.022, 14.909], [3.569, 7.33, 9.803], [2.371, 0.658, 11.711], [6.226, 5.941, 6.001], [8.746, 0.332, 5.881], [5.281, 4.377, 9.443], [3.83, 6.28, 11.003], [8.416, 2.32, 7.655], [8.923, 0.744, 10.978], [1.206, 3.8, 12.715], [5.539, 1.998, 6.431], [4.389, 0.881, 6.16], [0.563, 6.159, 12.514], [0.472, 8.224, 11.048], [7.817, 1.33, 9.957], [3.386, 0.126, 7.202], [2.264, 2.023, 10.821], [0.334, 4.82, 10.186], [2.026, 5.938, 6.365], [8.17, 10.087, 11.926], [3.68, 6.08, 14.029], [6.764, 3.706, 9.386], [6.88, 1.986, 5.508], [7.811, 8.13, 5.743], [4.512, 8.522, 9.189], [0.859, 4.606, 8.66], [7.604, 8.102, 15.44], [8.724, 2.892, 13.328], [1.22, 8.806, 6.854], [1.156, 4.917, 11.588], [5.188, 5.412, 10.706], [9.922, 4.499, 6.118], [8.8, 5.603, 5.722], [1.813, 5.718, 7.966], [5.887, 7.891, 8.67], [0.174, 7.734, 12.563], [9.181, 1.896, 12.091], [6.542, 7.998, 12.432], [4.932, 5.23, 8.121], [3.539, 5.602, 5.899], [2.245, 9.977, 10.578], [8.765, 4.459, 13.005], [0.9, 5.006, 5.601], [4.927, 9.371, 10.522], [0.875, 9.37, 9.97], [8.112, 8.018, 10.262], [9.03, 7.751, 12.698], [4.967, 3.49, 6.207], [1.839, 7.519, 6.112], [0.757, 8.456, 13.886], [8.409, 1.913, 6.084], [7.998, 6.759, 7.959], [3.024, 1.074, 8.445], [6.242, 5.241, 21.977], [7.354, 3.492, 21.686], [5.112, 10.404, 19.112], [10.076, 10.489, 21.489], [0.916, 3.824, 16.218], [7.685, 1.742, 23.5], [1.064, 5.521, 19.886], [4.876, 1.739, 23.452], [10.074, 3.484, 21.484], [3.578, 10.489, 23.075], [5.754, 9.892, 17.31], [2.106, 10.488, 21.683], [7.356, 10.494, 21.687], [5.684, 8.489, 15.888], [0.991, 1.738, 21.966], [4.192, 5.731, 19.198], [0.992, 8.739, 21.968], [2.434, 8.74, 23.498], [2.433, 1.741, 23.492], [8.83, 3.489, 23.073], [0.992, 5.238, 21.967], [1.033, 4.305, 18.159], [2.963, 3.498, 18.311], [9.614, 5.285, 18.088], [6.243, 8.743, 21.975], [3.55, 0.842, 18.315], [2.71, 7.016, 19.446], [10.385, 2.736, 18.477], [4.826, 10.492, 21.492], [6.039, 6.932, 19.226], [6.703, 3.243, 15.96], [8.83, 10.491, 23.075], [7.687, 5.24, 23.502], [1.212, 0.008, 14.781], [10.128, 1.74, 23.445], [4.877, 5.24, 23.451], [2.105, 6.989, 21.684], [6.24, 1.742, 21.976], [8.093, 7.097, 18.923], [2.516, 1.641, 14.804], [3.579, 6.988, 23.076], [3.576, 3.489, 23.075], [1.027, 7.337, 15.927], [10.073, 6.988, 21.485], [4.876, 8.738, 23.448], [10.02, 7.877, 17.34], [2.433, 5.239, 23.497], [1.264, 1.032, 16.828], [5.878, 1.788, 19.786], [8.832, 6.989, 23.076], [7.686, 8.745, 23.502], [9.84, 0.35, 15.291], [4.8, 3.7, 19.294], [7.356, 2.322, 14.058], [4.825, 6.989, 21.492], [10.128, 5.237, 23.442], [4.825, 3.489, 21.493], [2.105, 3.491, 21.68], [10.128, 8.734, 23.444], [7.441, 5.072, 15.735], [1.009, 8.373, 19.783], [6.194, 8.806, 19.913], [1.979, 9.084, 16.056], [10.055, 6.981, 19.218], [6.18, 6.978, 17.285], [7.354, 6.992, 21.692], [10.11, 2.123, 16.449], [8.307, 6.668, 16.775], [4.144, 4.566, 13.729], [3.709, 8.627, 19.013], [9.871, 6.274, 15.276], [1.776, 6.503, 17.684], [7.81, 10.428, 14.4], [2.172, 6.082, 14.691], [5.602, 9.736, 14.294], [9.842, 2.841, 14.538], [8.149, 2.279, 16.929], [3.922, 2.493, 13.8], [4.186, 3.198, 9.578], [6.457, 5.03, 19.914], [3.819, 0.661, 12.488], [7.551, 6.182, 13.721], [8.216, 3.439, 19.112], [4.833, 9.181, 12.485], [4.844, 2.466, 15.554], [5.967, 3.64, 17.768], [0.305, 4.654, 14.306], [1.814, 9.904, 18.244], [3.102, 2.035, 16.794], [1.208, 0.424, 12.789]]}, "structure_after_r2SCAN": {"cell_angstrom": [10.5, 10.5, 29.0], "elements": "Si O Si Si Si O O O O Si O O Si O O O O O Si O O Si O O Si Si O Si O Si O O O O Si O O Si O Si O O O Si Si O Si Si Si O Si O O O Si O O O O O O O O Si O O O O O Si O O Hf O Hf O O O O O O Hf O O O Hf Hf O Hf O O Hf Hf Hf O O Hf O Hf O O Hf Hf Hf O Hf O O O Hf O O Hf Hf Hf O O O O O O Hf O O Hf O O O O O O O O O O Hf O O Hf Hf O O O O Ca O O O O Sc O O O Ca Ca Sc O O Sc Ca Sc O", "tags": "000010011100010000011100110110011101101110000110110000111001101111001000221212122212212122222111211121122122221122122121122111222221111112111111111111111111111111", "positions_angstrom": [[8.664, 9.329, 6.491], [10.185, 8.838, 6.43], [7.684, 6.596, 6.344], [7.259, 2.282, 8.77], [7.906, 8.448, 11.736], [2.057, 10.131, 6.412], [5.978, 1.662, 7.976], [2.628, 5.194, 10.911], [3.772, 6.982, 12.422], [2.816, 2.391, 9.326], [9.453, 3.037, 5.498], [3.985, 9.291, 7.888], [4.941, 5.082, 6.518], [10.15, -0.019, 10.08], [10.035, 4.465, 7.746], [1.264, 8.725, 8.476], [8.048, 9.364, 8.011], [1.68, 3.224, 8.544], [7.469, 8.053, 8.811], [4.697, 6.972, 14.757], [3.562, 7.323, 9.752], [2.378, 0.606, 11.641], [6.226, 5.941, 6.001], [8.746, 0.332, 5.881], [5.29, 4.368, 9.43], [3.813, 6.258, 10.932], [8.416, 2.32, 7.655], [8.925, 0.697, 10.911], [1.278, 3.745, 12.638], [5.539, 1.998, 6.431], [4.389, 0.881, 6.16], [0.582, 6.1, 12.455], [0.48, 8.178, 11.001], [7.785, 1.287, 9.932], [3.386, 0.126, 7.202], [2.289, 1.998, 10.802], [0.298, 4.792, 10.166], [2.026, 5.938, 6.365], [8.184, 10.056, 11.892], [3.715, 6.023, 13.905], [6.779, 3.708, 9.383], [6.88, 1.986, 5.508], [7.811, 8.13, 5.743], [4.512, 8.522, 9.189], [0.859, 4.606, 8.66], [7.645, 8.02, 15.245], [8.744, 2.855, 13.168], [1.22, 8.806, 6.854], [1.171, 4.871, 11.526], [5.189, 5.409, 10.683], [9.922, 4.499, 6.118], [8.8, 5.603, 5.722], [1.813, 5.718, 7.966], [5.887, 7.891, 8.67], [0.161, 7.661, 12.493], [9.262, 1.864, 11.968], [6.532, 7.946, 12.338], [4.932, 5.23, 8.121], [3.539, 5.602, 5.899], [2.258, 9.94, 10.507], [8.791, 4.411, 12.82], [0.9, 5.006, 5.601], [4.932, 9.38, 10.495], [0.868, 9.343, 9.947], [8.156, 8.008, 10.233], [9.027, 7.687, 12.644], [4.967, 3.49, 6.207], [1.839, 7.519, 6.112], [0.777, 8.384, 13.796], [8.409, 1.913, 6.084], [7.998, 6.759, 7.959], [3.024, 1.074, 8.445], [6.298, 5.142, 21.729], [7.41, 3.392, 21.439], [5.22, 10.33, 18.888], [10.131, 10.39, 21.241], [0.971, 3.708, 16.046], [7.74, 1.643, 23.253], [1.126, 5.428, 19.659], [4.931, 1.64, 23.205], [10.13, 3.385, 21.237], [3.634, 10.389, 22.828], [5.917, 9.835, 17.115], [2.161, 10.389, 21.436], [7.411, 10.394, 21.439], [5.752, 8.41, 15.734], [1.046, 1.639, 21.718], [4.242, 5.634, 18.962], [1.048, 8.639, 21.721], [2.489, 8.64, 23.25], [2.489, 1.642, 23.244], [8.886, 3.39, 22.826], [1.048, 5.138, 21.719], [1.074, 4.199, 17.972], [3.0, 3.398, 18.113], [9.681, 5.206, 17.853], [6.299, 8.644, 21.727], [3.66, 0.747, 18.069], [2.777, 6.931, 19.223], [10.413, 2.641, 18.293], [4.882, 10.392, 21.245], [6.104, 6.838, 19.011], [6.72, 3.166, 15.752], [8.885, 10.392, 22.828], [7.742, 5.141, 23.255], [1.257, -0.071, 14.662], [10.183, 1.64, 23.197], [4.932, 5.141, 23.204], [2.16, 6.889, 21.437], [6.295, 1.643, 21.728], [8.15, 6.981, 18.705], [2.529, 1.581, 14.627], [3.634, 6.889, 22.829], [3.632, 3.389, 22.828], [1.071, 7.284, 15.76], [10.128, 6.888, 21.237], [4.932, 8.639, 23.2], [10.065, 7.821, 17.14], [2.489, 5.139, 23.25], [1.313, 0.943, 16.657], [5.973, 1.705, 19.553], [8.888, 6.89, 22.829], [7.742, 8.646, 23.254], [9.879, 0.269, 15.148], [4.837, 3.618, 19.072], [7.362, 2.274, 13.85], [4.881, 6.89, 21.244], [10.184, 5.138, 23.194], [4.881, 3.39, 21.245], [2.161, 3.391, 21.432], [10.184, 8.635, 23.197], [7.478, 4.981, 15.532], [1.08, 8.293, 19.556], [6.28, 8.715, 19.676], [2.081, 9.004, 15.902], [10.118, 6.893, 18.988], [6.227, 6.876, 17.081], [7.41, 6.893, 21.444], [10.135, 2.032, 16.282], [8.367, 6.58, 16.564], [4.226, 4.54, 13.547], [3.8, 8.53, 18.794], [9.919, 6.191, 15.115], [1.817, 6.414, 17.488], [7.817, 10.423, 14.35], [2.227, 5.993, 14.587], [5.628, 9.703, 14.186], [9.829, 2.795, 14.404], [8.161, 2.179, 16.707], [3.911, 2.462, 13.612], [4.206, 3.181, 9.566], [6.504, 4.922, 19.673], [3.818, 0.594, 12.42], [7.489, 6.068, 13.521], [8.217, 3.296, 18.901], [4.818, 9.128, 12.439], [4.857, 2.408, 15.341], [5.989, 3.544, 17.548], [0.348, 4.576, 14.209], [1.91, 9.836, 18.068], [3.15, 1.969, 16.584], [1.196, 0.328, 12.679]]}, "run_times": ["melt and quench of 2 cells with the learned potential PET-MAD, 64 runs (162 atoms): 2,606 to 8,072 s each on 4 vCPUs (AMD EPYC, Intel Xeon).", "r²SCAN relaxation, 128 runs (162 atoms): 84 to 991 s each on 16 vCPUs (AMD EPYC, Intel Xeon).", "HSE06 single point, 4 runs (162 atoms): 425 to 813 s each on 16 vCPUs (AMD EPYC, Intel Xeon)."]}